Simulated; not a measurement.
{"film": "amorphous InGaZnO₄ of low density (5.53 g/cm³)", "defect": "one H in an oxygen vacancy", "method": "Plane-wave PAW DFT in VASP 6.6.1, with the potentials In_d, Ga_d_GW, Zn, O and H, at 450 eV, in a periodic amorphous cell of about 72 metal atoms, made self-consistent at the one k-point (¼, ¼, ¼). Each run begins with a rough one in PBEsol, which in a charged cell gives a BRMIX warning, as it starts from neutral atoms. Every run is a single point at a structure that r²SCAN relaxed in our DFT code, in a cell that a learned potential had quenched. A defect's structure is a minimum from a search about one site. It needn't be the lowest there, nor its charge the stable one. The cell has one defect for about 100 O, and a uniform background cancels any charge. Its O are matched to the perfect film's by the least movement, which also names any vacant site, and a distance from the defect is from the nearest of that site and its H. r²SCAN and LAK are meta-GGAs, and HSE06 is a screened hybrid. A shift is a core electron's binding energy, as XPS sees it, less its element's mean in the perfect cell. An initial-state shift has no hole, and is that of the depth of r²SCAN's 1s level, for the metals too. A shift with the hole comes from the cost in total energy of taking an electron from one atom's O 1s, In 3d, Ga 2p or Zn 2p shell and out of the cell, while the valence electrons relax, without spin, and the atoms and the other core electrons are held. That cost less the 1s level's depth is set against its mean over eight O, or two atoms of that metal, drawn at random from the perfect cell, and the difference is added to the initial-state shift. A defect's cell is aligned with the perfect one on the levels of the half of the atoms that lie furthest from the defect. The atoms described are any hydroxyl's O, the nearest metal to any H on metal and, where electrons are trapped, the nearby metal or pair of metals whose spheres gain most s electrons in r²SCAN. Beside an H, those must also match the metals that hold the electrons in our DFT code. If that leaves no O or no metal, the most changed one is added, which is that within 4 Å whose 1s level the defect moves most, up or down. In, Ga and Zn count as bonded to O within 2.65, 2.35 and 2.5 Å, and to H within 2.45, 2.2 and 2.25, and H to O within 1.3.", "film's_making": "The film is modelled by 8 cubic, periodic and stoichiometric cells of 168 atoms, with no surface and no hydrogen of their own. A learned potential cooled each from a melt, at 10 K/ps from 1,900 to 700 K, in a swollen box that it then released, which left it less dense, with wider voids. r²SCAN relaxed the cells to zero pressure, though a cube keeps a shear stress of about 1 GPa, and aged them: it put a vacancy (neutral, and +2) or a proton at each O, or a hydride beside each metal atom, relaxed, undid that and relaxed again, and kept any form that was over 0.04 eV lower with no O–O or metal–metal bond. A wider search can still find lower ones. A sputtered or ALD film isn't made so, and its structure may differ.", "known_errors": "An initial-state shift can have the wrong sign beside a defect: in our first 450 or so defects, r²SCAN's hole added 0.4 to 1.0 eV at a hydroxyl, and took 0.3 to 1.0 eV from a metal with trapped electrons, 0.2 ± 0.1 from a hydride's metal and 0.1 ± 0.2 from an O beside a vacancy. Beside a charged defect that was alone, with no free carriers, the shifts would be roughly 0.2 eV higher for each positive charge and lower for each negative one, which can be 100% of them, and that isn't added. The few drawn atoms leave the zero of the shifts with a hole unsure by about 0.04 eV, or 8% of a shift of 0.5 eV. In five defects' cells, a cutoff of 600 eV or four k-points moved r²SCAN's shifts by at most 0.01 eV, or 2% of their mean size. Between gases, such shifts were within about 5% of those of PySCF with all electrons, though each metal had only two or three gases. No larger cell was tried, and no second code has repeated a film.", "lab_check": "Against hydroxyls' measured O 1s shifts in eight crystalline hydroxides and oxyhydroxides, r²SCAN's were 14% (0.16 eV) off on average, mostly too small, which passes our bar of 25%. LAK's and HSE06's were 12% off. In amorphous InGaZnO₄, ZnGa₂O₄ and ZnAl₂O₄, seven separations of O 1s from a metal's line, less the same in that metal's own oxide, were 92% (0.23 eV) off in r²SCAN, which misses that bar, though the sources themselves scatter by 0.1 to 0.3 eV. The shifts of metal–metal bonds in GaSe and InSe had the right sign and were 33% too small, but are too few for a test. No shift at a vacancy or a hydride was checked.", "series": "XPS shifts: single H atoms in oxygen vacancies in amorphous InGaZnO₄ of low density (5.53 g/cm³)", "cell": {"name": "cell 5, site 152", "atoms_with_no_defect": "In24 Ga24 Zn24 O96", "side_Å": 13.09, "film's_density_g/cm³": 5.53}, "charge": "+1", "hydrogen_is": "H on metal", "metals_about_the_vacant_site_in_the_perfect_film": "In2Zn", "atoms_within_4_Å_of_the_defect_or_described_below,_by_their_numbers_in_this_cell,_xyz_in_Å": "the vacant site: 0.34 0.32 0.15; H 167: 0.00 0.00 0.00; In 7: -0.81 -0.39 1.58; In 1: 1.84 -0.24 -0.94; O 81: 2.47 -0.25 1.11; O 76: 0.72 1.24 -2.18; O 107: -1.16 -1.73 -1.80; O 119: 1.49 -2.44 -0.57; Zn 60: -0.48 -2.94 -0.33; O 142: -2.64 0.72 1.38; O 154: -0.22 0.83 3.12; O 106: -1.67 -2.35 1.23; In 5: 1.66 1.56 2.78; O 84: 0.58 -1.69 2.71; In 6: -1.28 1.73 -2.54; O 140: 1.67 3.27 0.95; O 164: -1.51 3.00 -0.62; Zn 54: 0.38 3.75 -0.31; Ga 26: -2.89 1.90 0.03; O 115: -3.04 0.90 -1.57; In 9: 2.14 -2.49 1.66; Zn 56: -3.01 -1.13 -1.76; O 153: 3.15 2.10 -1.53", "about_this_form": ["A wider search in r²SCAN has since found a lower form at this site and charge.", "The perfect film here is a lower form of the cell, to which the search for this defect led, though the drawn atoms are the first form's.", "The film doesn't go back once this defect is undone, so its changes include a lasting rearrangement."], "atoms": [{"line": "O 1s of atom 119", "is": "the most changed O within 4 Å", "neighbours_(and_how_many_O_each_metal_has)": "Ga at 1.94 Å (4 O), Zn at 2.04 Å (4 O), In at 2.26 Å (4 O), In at 2.32 Å (6 O)", "from_the_defect_Å": 2.91, "in_the_perfect_film": "Ga at 1.93 Å (4 O), Zn at 2.03 Å (4 O), In at 2.18 Å (4 O), In at 2.32 Å (6 O)", "moved_from_there_Å": 0.3, "initial-state_shift_in_r²SCAN_eV": 0.12, "of_which_the_change_from_the_perfect_film_eV": -0.55, "shift_with_the_hole_eV": {"r²SCAN": -0.24, "LAK": -0.23, "HSE06": -0.23}}, {"line": "In 3d of atom 7", "is": "the nearest metal to an H on metal", "neighbours": "O at 2.05, 2.15, 2.17 and 2.21 Å; H at 1.81 Å; nearest metal Zn at 3.20 Å", "from_the_defect_Å": 1.81, "in_the_perfect_film": "O at 2.03, 2.08, 2.14, 2.15 and 2.26 Å; nearest metal Zn at 3.14 Å", "moved_from_there_Å": 0.12, "initial-state_shift_in_r²SCAN_eV": 0.1, "of_which_the_change_from_the_perfect_film_eV": 0.06, "shift_with_the_hole_eV": {"r²SCAN": -0.11, "LAK": -0.12, "HSE06": -0.11}}], "other_atoms_within_4_Å": {"columns": "the atom (and its neighbours), its distance from the defect in Å, its initial-state shift in r²SCAN, and the change in that from the perfect film, in eV", "rows": ["In 1 (4 O and 1 H, was 4 O) 1.93 0.76 0.05", "O 81 (In4, was In3) 2.40 -0.10 0.19", "O 76 (In2Ga, was InGaZn) 2.53 0.38 0.43", "O 107 (GaZn2) 2.75 -0.15 -0.20", "Zn 60 (4 O) 2.99 -0.19 -0.33", "O 142 (InGa2) 3.06 0.32 -0.18", "O 154 (In3) 3.06 -0.76 -0.17", "O 106 (In2GaZn) 3.13 0.32 -0.32", "In 5 (6 O, was 5 O) 3.19 -0.23 -0.14", "O 84 (In4) 3.24 -0.62 -0.27", "In 6 (5 O, was 6 O) 3.33 0.40 -0.04", "O 140 (InGaZn2) 3.33 0.28 0.08", "O 164 (InGaZn2) 3.35 0.65 -0.03", "Zn 54 (4 O) 3.46 0.64 0.59", "Ga 26 (4 O) 3.46 0.44 -0.07", "O 115 (In2GaZn) 3.54 0.38 -0.32", "In 9 (6 O) 3.66 -0.64 -0.23", "Zn 56 (4 O) 3.66 -0.07 -0.20", "O 153 (InGaZn) 3.72 -0.24 -0.06"]}, "initial-state_shifts_in_r²SCAN_of_the_cell's_95_O": {"mean_change_from_the_perfect_film_of_the_12_within_4_Å_eV": -0.12, "greatest_eV": {"here": 0.65, "at_the_same_sites_in_the_perfect_film": 0.75}, "number_over_+0.8_eV": {"here": 0, "at_the_same_sites_in_the_perfect_film": 0}}, "rough_addition_to_the_shifts_beside_the_defect_if_it_were_alone,_with_no_background_or_free_carriers,_as_a_point_charge_in_the_film's_calculated_static_permittivity_eV": 0.23, "mean_seconds_for_one_hole_on_16_vCPUs,_with_the_last_two_starting_from_r²SCAN's_orbitals": {"the start in PBEsol": 304, "r²SCAN": 553, "LAK": 552, "HSE06": 2946}, "run_times": ["r²SCAN ground state, with core levels and field gradients, in VASP, 2 runs (168 atoms): 501 to 929 s each on 16 vCPUs (AMD EPYC, Intel Xeon).", "single points with a core hole in r²SCAN, then LAK, then HSE06, in VASP, 2 runs (168 atoms): 3,767 to 4,949 s each on 16 vCPUs (AMD EPYC).", "LAK ground state, with core levels and field gradients, in VASP (168 atoms): 726 s on 16 vCPUs (Intel Xeon).", "HSE06 ground state, with core levels and field gradients, in VASP (168 atoms): 4,211 s on 16 vCPUs (AMD EPYC)."]}